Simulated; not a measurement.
{"formula": "SrCa2ZnF8", "space_group": "P2/m", "property": "effective masses", "method": {"name": "r²SCAN without spin–orbit coupling or phonons, as the bare bands' conductivity masses, averaged over each edge's carriers at 300 K", "program": "Our DFT code and BoltzTraP2 26.3.1", "known_error": "We have no test on bands as narrow as its holes', whose masses depend strongly on the functional, and whose real carriers often hop as small polarons, while in our tests the electrons' masses of 12 semiconductors were 8% off HSE06's."}, "notes": ["A carrier's mass is the harmonic mean over directions.", "The distance to the next band is the least at one k-point, among the states within 0.1 eV of the edge.", "A density-of-states mass gives the effective density of states at 300 K, and can lie under the conductivity mass where a band isn't parabolic.", "Coordinates of k are in the reciprocal axes of the conventional cell.", "The remaining notes are on the crystal's structure and ground state.", "The gap of a halide in r²SCAN is typically 25 to 35% too narrow, by our tests."], "structure": {"cell": {"a": 3.96, "b": 7.546, "c": 5.394, "beta": 94.49}, "sites": [["Sr", "1a", 0, 0, 0], ["Ca", "2l", 0.5, 0.2639, 0.5], ["Zn", "1b", 0, 0.5, 0], ["F", "2m", 0.4885, 0, 0.7345], ["F", "2n", 0.4381, 0.5, 0.2313], ["F", "4o", 0.0345, 0.2755, 0.753]], "relaxed_in": "r²SCAN", "starting_structure": "a calculated one from the Alexandria database"}, "values": {"electron_mass_mₑ": 0.63, "electron_masses_by_direction_mₑ": {"at 17° from the normal to the ab plane": 0.59, "at 17° from a": 0.64, "along b": 0.65}, "electron_density_of_states_mass_mₑ": 0.62, "effective_density_of_conduction_states_at_300_K_per_cm3": 1.2e+19, "conduction_bottom_at": "Γ", "distance_to_the_next_conduction_band_eV": 2.09, "hole_mass_mₑ": 29, "hole_masses_by_direction_mₑ": {"at 10° from the normal to the ab plane": 19, "at 10° from a": 34, "along b": 45}, "hole_density_of_states_mass_mₑ": 19, "effective_density_of_valence_states_at_300_K_per_cm3": 2.1e+21, "valence_top_at": "near k = (0.36, 0.5, −0.48)", "distance_to_the_next_valence_band_eV": 0.06}, "ground_state": {"method": "r²SCAN", "program": "our DFT code", "energy_above_hull_meV_per_atom": 68, "magnetic_order": "none"}, "repeats": [{"of": "a calculation of effective masses", "report": ["Carrier masses, on the structure that our DFT code relaxed, by BoltzTraP2 on VASP's bands in r²SCAN without spin–orbit coupling, whose gap is 6.14 eV. They are averaged over the carriers in all of a band edge's valleys at 300 K, with one relaxation time. Below, k is in the reciprocal axes of the conventional cell.", "Electrons, whose edge lies at Γ: 0.59 mₑ at 18° from the normal to the ab plane, 0.64 at 18° from a and 0.65 along b, with a harmonic mean of 0.63. Their density-of-states mass, with all bands and valleys, is 0.62 mₑ. At the edge's own wavevector, the next band lies 2.21 eV higher. Among the states within 0.1 eV of the edge, that vertical distance falls to about 2.11 eV.", "Holes, whose edge lies at a point near k = (0.36, 0.5, −0.48): 18.9 mₑ at 11° from the normal to the ab plane, 33.3 at 11° from a and 44.6 along b, with a harmonic mean of 28.5. Their density-of-states mass, with all bands and valleys, is 19.0 mₑ. At the edge's own wavevector, the next band lies 0.42 eV lower. Among the states within 0.1 eV of the edge, that vertical distance falls to about 0.06 eV.", "Each run chooses its own uniform k-mesh, which here has 320 points, so part of any difference from another run may be the mesh's."], "run_times": {"this_calculation": ["BoltzTraP2, band interpolation and Boltzmann transport (12 atoms, 6 bands, 422 irreducible k-points): 7 s on 4 vCPUs (AMD EPYC)."]}}], "run_times": {"this_property": ["Our DFT code, r²SCAN single point with band energies, 5 runs (12 atoms, 60 k-points): from 6 s (bands at 105 k-points) to 10 s (bands at 320 k-points) on 16 vCPUs (AMD EPYC), summing to 36 s.", "Our DFT code, r²SCAN single point with band energies (12 atoms, 60 k-points, bands at 1 k-point): 9 s on 4 vCPUs (AMD EPYC).", "BoltzTraP2, band interpolation and Boltzmann transport (12 atoms, 6 bands, 422 irreducible k-points): 9 s on 4 vCPUs (AMD EPYC).", "Together these used 11 vCPU-minutes."]}}